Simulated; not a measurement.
{"formula": "Ca2Cr2O7", "space_group": "P-1", "property": "electric field gradients and quadrupole couplings", "method": {"name": "r²SCAN+U (U = 1 eV on Cr)", "program": "dft", "known_error": "In our tests on 74 crystals, none a known magnet or with a U, 83 quadrupole couplings lay typically 10% from the measured ones, but small ones can be far off, and in four salts with nearly degenerate d orbitals Fe's Mössbauer splittings were mostly 1.6 to 3 times too large."}, "notes": ["The gradients are for atoms at rest. Vzz is the tensor's principal value of largest size. A coupling is the size of eQVzz/h, for the isotope's tabulated quadrupole moment Q (Stone, IAEA, INDC(NDS)-0833, 2021). A site's number counts its element's sites in the structure's order.", "The gradients are those of the magnetic state, whose order, uneven filling of the orbitals or slight distortion can give a site a gradient or an asymmetry that the structure's symmetry forbids. Where it makes a site's atoms differ, the largest is given. An NQR line leaves out the hyperfine field of that order, which would split it.", "The remaining notes are on the crystal's structure and ground state.", "r²SCAN+U can choose the wrong magnetic order, or give one to a crystal that really has none."], "caution": "Some of these results are doubtful; see the notes after them.", "structure": {"cell": {"a": 6.655, "b": 6.903, "c": 6.964, "alpha": 86, "beta": 62.92, "gamma": 83.82}, "sites": [["Ca", "2i", 0.2273, 0.4222, 0.2371], ["Ca", "2i", 0.2418, 0.8399, 0.8256], ["Cr", "2i", 0.2239, 0.934, 0.349], ["Cr", "2i", 0.3055, 0.3375, 0.7309], ["O", "2i", 0.0277, 0.8946, 0.6309], ["O", "2i", 0.1429, 0.1792, 0.9186], ["O", "2i", 0.1575, 0.4502, 0.6074], ["O", "2i", 0.2374, 0.7748, 0.1827], ["O", "2i", 0.3712, 0.5066, 0.8578], ["O", "2i", 0.3919, 0.1198, 0.2517], ["O", "2i", 0.4476, 0.7911, 0.4348]], "relaxed_in": "r²SCAN+U (U = 1 eV on Cr)", "starting_structure": "a guess, made by putting other elements into another crystal's structure, and relaxing or resizing it with learned potentials"}, "values": {"sites": {"Ca1": {"Vzz_1e21_V_per_m2": 3.09, "asymmetry": 0.89, "isotope": "43Ca", "quadrupole_coupling_size_MHz": 3.05, "highest_NQR_line_MHz": 0.598}, "Ca2": {"Vzz_1e21_V_per_m2": -2.94, "asymmetry": 0.4, "isotope": "43Ca", "quadrupole_coupling_size_MHz": 2.9, "highest_NQR_line_MHz": 0.612}, "Cr1": {"Vzz_1e21_V_per_m2": -7.4, "asymmetry": 0.59, "isotope": "53Cr", "quadrupole_coupling_size_MHz": 26.8, "highest_NQR_line_MHz": 14.2}, "Cr2": {"Vzz_1e21_V_per_m2": -7.34, "asymmetry": 0.42, "isotope": "53Cr", "quadrupole_coupling_size_MHz": 26.6, "highest_NQR_line_MHz": 13.7}, "O1": {"Vzz_1e21_V_per_m2": 3.6, "asymmetry": 0.72, "Vzz_axis": "at 25° to its shortest bond (to Cr)", "isotope": "17O", "quadrupole_coupling_size_MHz": 2.23, "highest_NQR_line_MHz": 0.618}, "O2": {"Vzz_1e21_V_per_m2": 4.04, "asymmetry": 0.94, "Vzz_axis": "towards a neighbouring Cr", "isotope": "17O", "quadrupole_coupling_size_MHz": 2.5, "highest_NQR_line_MHz": 0.668}, "O3": {"Vzz_1e21_V_per_m2": 3.75, "asymmetry": 0.73, "Vzz_axis": "towards a neighbouring Cr", "isotope": "17O", "quadrupole_coupling_size_MHz": 2.32, "highest_NQR_line_MHz": 0.643}, "O4": {"Vzz_1e21_V_per_m2": -3.9, "asymmetry": 0.14, "Vzz_axis": "at 81° to its shortest bond (to Cr)", "isotope": "17O", "quadrupole_coupling_size_MHz": 2.41, "highest_NQR_line_MHz": 0.72}, "O5": {"Vzz_1e21_V_per_m2": -4.58, "asymmetry": 0.97, "Vzz_axis": "at 89° to its shortest bond (to Cr)", "isotope": "17O", "quadrupole_coupling_size_MHz": 2.83, "highest_NQR_line_MHz": 0.753}, "O6": {"Vzz_1e21_V_per_m2": 5.16, "asymmetry": 0.69, "Vzz_axis": "towards a neighbouring Cr", "isotope": "17O", "quadrupole_coupling_size_MHz": 3.19, "highest_NQR_line_MHz": 0.89}, "O7": {"Vzz_1e21_V_per_m2": 4.75, "asymmetry": 0.25, "Vzz_axis": "at 20° to its shortest bond (to Cr)", "isotope": "17O", "quadrupole_coupling_size_MHz": 2.94, "highest_NQR_line_MHz": 0.871}}}, "ground_state": {"method": "r²SCAN+U", "program": "dft", "energy_above_hull_meV_per_atom": 55, "magnetic_order": "ferromagnetic", "kind_of_order_is_decided_in_this_method": false}, "notes_on_the_results": {"notes": ["By Löwdin's projections, O5's p orbital along the axis of Vzz holds 1.73 electrons, and the two across it 1.59 each on average; O6's p orbital along the axis of Vzz holds 1.51 electrons, and the two across it 1.67 each on average; O7's p orbital along the axis of Vzz holds 1.53 electrons, and the two across it 1.66 each on average. These counts move charge from anions to cations, so they compare only between sites with like neighbours, and to about 0.03 electron. In our tests an imbalance of under 0.2 electron followed the gradient poorly.", "Where the asymmetry is near 1, Vzz's sign and axis say little.", "The remaining notes are on the crystal's structure and ground state.", "The magnetic order is undecided, since the lowest states are too close to rank with confidence.", "The gap depends on the order: in r²SCAN+U and on the same k-points, another state, with opposed spins and no net moment, has a gap that is 0.12 eV wider.", "The electrons with a U may settle in several states, and this is the lowest that a search found in this cell.", "In our tests on oxides of tetravalent or pentavalent Cr, so narrow a gap in r²SCAN with a U was typically a quarter of HSE06's. So it may be several times too narrow, though the only one that we could set against measurement was too wide."]}, "run_times": {"this_property": ["r²SCAN+U single point with electric field gradients (22 atoms, 168 k-points, spin-polarised): 58 s on 16 vCPUs (AMD EPYC).", "r²SCAN+U single point (22 atoms, 168 k-points, spin-polarised): 83 s on 16 vCPUs (AMD EPYC).", "Together these used 38 vCPU-minutes."]}}